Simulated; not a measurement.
{"formula": "Ag2ZnSiS4", "space_group": "Pmn2_1", "property": "doping limits", "method": {"name": "r²SCAN supercells of the charged native defects, at one k-point, corrected for their size, and set against HSE06's band edges", "program": "VASP 6.6.1, with our DFT code for the band edges and the permittivity, and pydefect 0.10.1 for the correction", "known_error": "Where two crystals' limits differed by 0.75 eV or more, the one with the lower value had reached the higher measured carrier density in 26 of 26 p-type pairs, mostly against three oxides, and 36 of 47 n-type ones, and in wide gaps the limits can be too hopeful by 0.7 eV or more."}, "notes": ["The limits are from vacancies of Ag, Zn, Si and S; the vacancy of a whole SiS₄ ion; interstitial Ag, Zn, Si and S; the antisites S on Ag, S on Zn, S on Si, Ag on S, Zn on S, Zn on Ag, Si on Ag, Si on Zn, Ag on Zn, Zn on Si and Si on S. Net charges are in brackets, with any spin. With its electrons paired, each is taken at its usual charges, or, if it has none, at growing charges of both signs, up to one that is too great for it, and beyond 4 only as far as its ions' full charges lead. Unpaired electrons are tried where one of those states has a level for them. A listed state needn't be the defect's stable one anywhere in the gap, and at a high charge may include carriers that the host traps beside it. No molecular ion was calculated as an interstitial. The supercell has 48 atoms, and its images lie 9.5 Å apart. There, at one mean-value k-point, away from Γ, VASP relaxed 107 defect structures with PBEsol, and then, with r²SCAN, each defect's best at each charge that it held. A relaxation stops, often at its first step in the second functional, once it is predicted to gain under 4 meV more in the first or 8 meV in the second, and that gain is counted. One that runs out of steps may have up to 50 meV left. The size correction (after Kumagai and Oba) uses a static permittivity of 7.9 to 8.8 by axis.", "A limit is the Fermi level at which the first of these native defects costs nothing, and says nothing of whether a dopant dissolves or is shallow.", "The remaining notes are on the crystal's structure and ground state.", "r²SCAN puts Cu's and Ag's filled d levels too high, so such a compound's gap is typically 0.6 to 1.1 eV too narrow, and can close."], "structure": {"cell": {"a": 7.321, "b": 7.045, "c": 6.444}, "sites": [["Ag", "4b", 0.2395, 0.1662, 0], ["Zn", "2a", 0, 0.3614, 0.4809], ["Si", "2a", 0, 0.6637, 0.9849], ["S", "2a", 0, 0.3909, 0.8452], ["S", "2a", 0, 0.6522, 0.3152], ["S", "4b", 0.2387, 0.8196, 0.8904]], "relaxed_in": "r²SCAN", "starting_structure": "a calculated one from the Open Quantum Materials Database"}, "values": {"host_band_gap_eV": 2.54, "p_type_limit_above_valence_band_eV": 0.02, "n_type_limit_below_conduction_band_eV": 1.31, "growth_for_these_limits": "the best for each doping"}, "ground_state": {"method": "r²SCAN", "program": "our DFT code", "energy_above_hull_meV_per_atom": 14, "magnetic_order": "none"}, "notes_on_the_results": {"notes": ["Aligned by the mean electrostatic potential, HSE06's valence-band top lies 0.50 eV below r²SCAN's, and its conduction-band bottom 0.20 eV above r²SCAN's, whose gap is 1.84 eV with the supercell's settings. The chemical potentials are bounded by the crystal's competing phases, calculated in our DFT code with r²SCAN at 0 K. Any lower form of its own formula is ignored.", "p-type limit: 0.02 eV, counted from the valence-band top into the gap. With the Fermi level there, Zn on Ag (+) costs nothing. The mean of this limit and that from DD-RSH-CAM's edge is too near zero to tell whether p-type doping is hindered. This is in the growth that favours p-type doping most, with chemical potentials, counted from the elements at 0 K, of −0.28 eV for Ag, −1.98 eV for Zn, −2.28 eV for Si and 0.00 eV for S, in equilibrium with elemental S, solid SiS₂ from the Materials Project and solid Ag₁₀Si₃S₁₁ from the Materials Project.", "In that growth, with the Fermi level at the valence-band top, the formation energies, in the order in which the donors would pin it, are −0.02 eV for Zn on Ag (+), 0.51 eV for Si on Zn (2+), 0.34 eV for interstitial Ag (+), 1.77 eV for Si on Ag (3+), 1.42 eV for the S vacancy (2+), 3.24 eV for the SiS₄ vacancy (4+), 1.78 eV for S on Zn (2+), 2.67 eV for Ag on S (3+), 1.80 eV for interstitial Zn (2+), 1.96 eV for S on Si (2+), 2.49 eV for Si on Ag (2+, spin 1/2), 1.27 eV for S on Zn (+, spin 1/2), 3.92 eV for the SiS₄ vacancy (3+, spin 1/2), 1.31 eV for S on Ag (+), 3.16 eV for Ag on S (2+, spin 1/2), 3.19 eV for interstitial Si (2+), 3.23 eV for Zn on S (2+), 1.90 eV for S on Si (+, spin 1/2), 1.94 eV for Si on Zn (+, spin 1/2), 1.98 eV for Ag on S (+), 2.45 eV for the S vacancy (+, spin 1/2), 2.62 eV for interstitial Zn (+, spin 1/2), 4.00 eV for Zn on S (+, spin 1/2) and 4.42 eV for interstitial Si (+, spin 1/2). Where a defect costs more at a greater charge, by these energies it never takes that charge with the Fermi level in the gap. Zn on Ag (+) has 4 S at 2.36 to 2.44 Å, where Ag had 4 S at 2.52 to 2.59 Å.", "n-type limit: 1.31 eV, counted from the conduction-band bottom into the gap. With the Fermi level there, Ag on Zn (−) costs nothing. This is in the growth that favours n-type doping most, with chemical potentials, counted from the elements at 0 K, of 0.00 eV for Ag, −1.40 eV for Zn, −1.15 eV for Si and −0.57 eV for S, in equilibrium with elemental Ag, solid SiS₂ from the Materials Project and solid ZnS from the Materials Project.", "In that growth, with the Fermi level at the conduction-band bottom, the formation energies, in the order in which the acceptors would pin it, are −1.31 eV for Ag on Zn (−), −1.12 eV for the Ag vacancy (−), −1.75 eV for the Zn vacancy (2−), −1.02 eV for Zn on Si (2−), −0.19 eV for the Zn vacancy (−, spin 1/2), 0.97 eV for the Si vacancy (4−), 1.12 eV for the Si vacancy (3−, spin 1/2), 0.41 eV for Zn on Si (−, spin 1/2), 1.03 eV for the S vacancy (2−), 1.53 eV for interstitial S (2−), 2.77 eV for Ag on S (3−), 4.47 eV for Zn on S (4−), 2.47 eV for Ag on S (2−, spin 1/2), 3.73 eV for Zn on S (3−, spin 1/2), 1.28 eV for the S vacancy (−, spin 1/2), 2.62 eV for Si on S (2−), 2.69 eV for Zn on S (2−), 1.94 eV for Ag on S (−), 2.00 eV for interstitial S (−, spin 1/2), 2.80 eV for Si on S (−, spin 1/2) and 3.17 eV for Zn on S (−, spin 1/2). Where a defect costs more at a greater charge, by these energies it never takes that charge with the Fermi level in the gap. For a lower form of Zn on S (4−) there is only a rough estimate from PBEsol, by which it would pin the Fermi level later. Ag on Zn (−) has 4 S at 2.51 to 2.55 Å, where Zn had 4 S at 2.31 to 2.37 Å.", "HSE06 often falls short in a gap this wide. DD-RSH-CAM, a hybrid whose exact exchange follows the crystal's screening in r²SCAN, puts the band edges 3.1 eV apart, by our DFT code and without spin–orbit coupling. With its edges in place of HSE06's, the same defects would give a p-type limit of 0.36 eV and an n-type limit of 1.50 eV. In our tests on four oxides and nitrides, published n-type limits lay within about 0.2 eV of DD-RSH-CAM's, and three p-type ones between the two hybrids'.", "Interstitial Si (4+), interstitial Si (3+), S on Ag (3+), S on Ag (2+), S on Zn (4+), S on Zn (3+), Zn on S (4+) and Zn on S (3+) are left out, since each doesn't hold that charge here, and takes electrons from the valence band or from distant atoms. Whether a defect holds a charge was tested only in PBEsol or r²SCAN, so a state that is left out might be held with the Fermi level between r²SCAN's band edge and HSE06's. The p-type limit lies beyond r²SCAN's own band edge, so such a state could pin the Fermi level sooner.", "The remaining notes are on the crystal's structure and ground state.", "The crystal lies 14 meV per atom above another structure of this formula, one from the Materials Project in space group Pc."]}, "run_times": {"this_property": ["Our DFT code, r²SCAN single point (16 atoms, 36 k-points): 12 s on 4 vCPUs (AMD EPYC).", "Our DFT code, HSE06 single point (16 atoms, 36 k-points): 84 s on 16 vCPUs (AMD EPYC).", "Our DFT code, r²SCAN single point with band energies (16 atoms, 54 k-points, bands at 4 k-points): 16 s on 4 vCPUs (AMD EPYC).", "Our DFT code, r²SCAN DFPT Γ-point phonons, permittivity and Born charges with their ground state (16 atoms, 48 k-points, 150-point k-mesh for the density and further k-points of its own for the field's response): 2.2 min on 16 vCPUs (AMD EPYC).", "pydefect, finite-size charge corrections, 152 runs: 1 to 3 s each on 4 vCPUs, summing to 5.3 min.", "Our DFT code, r²SCAN DFPT permittivity and Born charges with their ground state (16 atoms, 48 k-points, 150-point k-mesh for the density and further k-points of its own for the field's response): 85 s on 16 vCPUs (AMD EPYC).", "Our DFT code, RPA@r²SCAN dielectric matrix at one q-point with its ground state (16 atoms, 2 k-points, 1,386 empty bands, 150 eV screening cutoff): 43 s on 16 vCPUs (AMD EPYC).", "Our DFT code, DD-RSH-CAM single point (16 atoms, 36 k-points): 2.0 min on 16 vCPUs (Intel Xeon).", "Its runs, timed or not, include those on the perfect crystal, and any on an element, but not those behind its hull of competing phases."]}}